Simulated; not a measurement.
{"formula": "Ti9Zn2Ga", "space_group": "P4/mmm", "property": "altermagnetism and spin splitting", "method": {"name": "r²SCAN", "program": "dft", "known_error": "Its classing of a given order agreed with a second analysis for all 137 antiferromagnets in our tests, so it is as sure as the calculated order and structure."}, "notes": ["The remaining notes are on the crystal's structure and ground state.", "r²SCAN can give a metal moments that are too large, or that the real one lacks, and can choose the wrong order."], "values": {"is_altermagnet": false, "largest_spin_moment_within_a_sphere_μB": 0.61, "best_other_order_less_best_altermagnet_meV_per_magnetic_atom": -7.8}, "structure": {"cell": {"a": 4.022, "c": 11.981}, "sites": [["Ti", "1a", 0, 0, 0], ["Ti", "2e", 0, 0.5, 0.5], ["Ti", "2g", 0, 0, 0.3339], ["Ti", "4i", 0, 0.5, 0.1662], ["Zn", "2h", 0.5, 0.5, 0.3338], ["Ga", "1c", 0.5, 0.5, 0]], "relaxed_in": "r²SCAN", "starting_structure": "a calculated one from the Alexandria database"}, "ground_state": {"method": "r²SCAN", "program": "dft", "energy_above_hull_meV_per_atom": 14, "magnetic_order": "antiferromagnetic"}, "notes_on_the_results": {"notes": ["In the calculated order, spins are opposed in all of the Ti2–Ti2 pairs at 2.84 Å and in all of the Ti4–Ti4 pairs at 2.84 Å. An element's sites are numbered as they come in the structure. The real crystal's pattern can be another.", "It isn't an altermagnet, since a translation takes one spin's atoms to the other's, which makes the two spins' bands the same at every k-point. Of the orders that were searched, the best altermagnet lies 7.8 meV per magnetic atom higher. That compares the best order of each sort on the structure and k-points of the search's rougher runs, and so leaves out what each gains by relaxing."]}}